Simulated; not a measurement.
{"step": "CH3C(C)CHC(C)CH* → CH3C(C)CHC(C)C* + H*", "face": "Ru(0001)", "about": "Part of a network of reactions for the thermal atomic layer deposition of Ru on itself. The slab was cut from the crystal at rev-vdW-DF2's lattice (a = 2.711, c = 4.276 Å), and is 6.4 Å thick, with its lowest 50% of atoms held. In rev-vdW-DF2's tests of this slab with Cl, CO and an adatom, a finer k-mesh than the energies' moved an energy of adsorption by up to 0.01 eV (0.5%), a wider cell (where the site was the same) by 0.01 eV (0.6%), and more held layers by 0.07 eV (3.3%), where the percentages are of those energies' mean size.", "method": "Plane-wave PAW DFT in our DFT code. rev-vdW-DF2 made the structures and vibrations, from starts that learned potentials proposed, and r²SCAN+rVV10, optB88-vdW and RPBE are single points on those structures. optB88-vdW is close kin to rev-vdW-DF2, so their agreement shows little, and RPBE has no dispersion, so it binds large fragments too weakly. A star marks what is adsorbed. Each fragment is alone in its cell on a clean face, where a film that grows is crowded and rough. Energies are electronic, with no zero-point energy unless they say so. The slab is Ru64, with its lowest 32 atoms held, in a cell of 1.02 nm² by 25 Å, with a dipole correction. Its k-mesh is 2×2 shifted for structures and 3×3 shifted for energies, which are extrapolated from a Gaussian smearing of 0.2 eV. Each energy had a search for lower electronic states. rev-vdW-DF2's also tested for a magnet, and the other methods have spin only where it found one. Wavenumbers are with the slab held still, so by the reduced mass the stretch of a bond to one of its atoms is too low, by up to about half where that atom is much the lighter. Reactants and products are each at their lowest found, and apart, from runs that aren't among those timed here. Atoms count as bonded within 1.22 times the sum of their covalent radii plus 0.1 Å, and hollows of different stacking aren't told apart.", "search": "The learned potential PET-MAD began 18 scans and 40 guesses with the bonds half made, and refined the lowest, which it also tried at 24 other places. Another learned potential climbed from 32 copies of the lowest tops. DFT tried 1 of the lowest paths, and a lower one may exist. Moves between sites and conformers are taken to be faster than the step. One calculator jumped between all these structures, which is the likely cause of any warning on its trajectory's energy.", "known_errors": ["Against 15 barriers of small molecules on Ru, Rh, Ir and NiAl, derived from measurements (three are those of functionals that match molecular beams, one of them RPBE), the mean absolute error was 0.41 eV (46% of the mean size) in rev-vdW-DF2, 0.50 (55%) in r²SCAN+rVV10, 0.35 (39%) in optB88-vdW and 0.16 (18%) in RPBE. On average rev-vdW-DF2 put the 7 from the gas 0.56 eV (77%) too low, the 5 splittings on the surface 0.29 eV (31%) too low and the 3 recombinations 0.28 eV (22%) too high. In rev-vdW-DF2, 29 differences between them of over 0.2 eV (0.87 on average) were 58% off, and 86% had the right sign. So rev-vdW-DF2 missed our pass mark (0.2 eV and 25%, with differences under 50% off and 85% right in sign). RPBE met it. Trends between faces are barely tested. No measured case had a halogen, a precursor or a large ligand, or was on Mo or a silicide.", "A random 162 steps were searched again on PET-MAD alone, about three times as hard and from another seed. In rev-vdW-DF2 its top was over 0.1 eV lower (about 14% of a typical barrier) in 24, and that much higher in 11. Only 10 of the lower ones were converged saddles that lead to the products, and those were at most 0.5 eV lower.", "As a test of the program alone, VASP made r²SCAN+rVV10 single points on the same structures for 1099 steps of smaller fragments without spin. Its barriers differed from our DFT code's by a mean 0.004 eV (0.6% of their mean size), and by at most 0.03."], "outcome": "The top is a saddle that was converged on DFT's forces, with a negative curvature along its mode. DFT relaxations from its two sides gave the structures before and after it. Those could stop at 0.05 eV/Å, so either may be a shelf and no true minimum.", "top_above_the_reactants_eV": {"rev-vdW-DF2": 0.57, "r²SCAN+rVV10": 0.58, "optB88-vdW": 0.64, "RPBE": 0.61, "range": "0.07 eV, 12% of their mean size (0.07 eV without RPBE)"}, "reaction_energy_eV": {"rev-vdW-DF2": -0.01, "r²SCAN+rVV10": -0.04, "optB88-vdW": 0.06, "RPBE": 0.03, "range": "0.10 eV, of values near zero (0.10 eV without RPBE)", "signs": "differ"}, "rates": {"about": "By transition-state theory, at kT/h over the highest in free energy of the top and the two sides, with no tunnelling, diffusion or count of equivalent paths. Where two fragments meet, a constant is per site, and is to be multiplied by both coverages. The adsorbate's atoms vibrate harmonically on a rigid slab, with imaginary modes and those under 50 cm⁻¹ raised to that, which understates the entropy of what is loosely bound.", "°C": [200, 300, 400], "forward": {"rev-vdW-DF2_zero_point_change_to_the_top_eV": -0.14, "rev-vdW-DF2_prefactor_over_the_top_at_300_°C_per_s": "7.7e+12", "log10_rate_constant_per_s": {"rev-vdW-DF2": [8.3, 9.1, 9.7], "r²SCAN+rVV10": [8.2, 9.1, 9.7], "optB88-vdW": [7.5, 8.5, 9.2], "RPBE": [7.8, 8.7, 9.4], "range": [0.8, 0.6, 0.5], "range_without_RPBE": [0.8, 0.6, 0.5]}}, "backward": {"rev-vdW-DF2_zero_point_change_to_the_top_eV": -0.03, "rev-vdW-DF2_prefactor_over_the_top_at_300_°C_per_s": "1.2e+13", "log10_rate_constant_per_s": {"rev-vdW-DF2": [7.1, 8.2, 9.0], "r²SCAN+rVV10": [6.7, 7.9, 8.7], "optB88-vdW": [7.1, 8.2, 9.0], "RPBE": [7.0, 8.1, 8.9], "range": [0.4, 0.3, 0.3], "range_without_RPBE": [0.4, 0.3, 0.3]}}}, "in_rev-vdW-DF2": {"apart": {"CH3C(C)CHC(C)CH*": "C to 3 Ru (×2); C to 1 Ru (×2); C to 2 Ru", "CH3C(C)CHC(C)C*": "C to 3 Ru (×3); C to 1 Ru (×2)", "H*": "H to 3 Ru"}, "along_the_path": {"before": {"eV_against_the_top_on_the_structures_mesh": -0.58, "parting_C3–H4_Å": 1.12, "bonded": "C to 3 Ru (×2); C to 1 Ru (×2); C to 2 Ru"}, "top": {"eV_against_the_top_on_the_structures_mesh": 0.0, "parting_C3–H4_Å": 1.66, "bonded": "C to 3 Ru (×3); C to 1 Ru (×2); H to 1 Ru"}, "after": {"eV_against_the_top_on_the_structures_mesh": -0.56, "parting_C3–H4_Å": 3.26, "bonded": "C to 3 Ru (×3); C to 1 Ru (×2); H to 3 Ru"}}, "at_the_top": {"bonds_to_the_slab_Å": {"C1–Ru(s)": [1.98, 2.02, 2.13], "C2–Ru(s)": [2.07], "C3–Ru(s)": [2.05, 2.07, 2.09], "H4–Ru(s)": [1.68], "C7–Ru(s)": [2.25], "C8–Ru(s)": [2.0, 2.03, 2.09]}, "own_bonds_Å": {"C1–C2": 1.47, "C2–C3": 1.51, "C2–C5": 1.47, "C5–C7": 1.45, "C7–C8": 1.44, "C7–C9": 1.51}, "bader_charge_e": -1.44, "bader_charges_e": {"C1": -0.45, "C2": -0.07, "C3": -0.42, "C5": -0.07, "C7": -0.05, "C8": -0.48, "C9": 0.03}, "work_function_eV": {"clean": 5.3, "with_it": 4.73}, "d_band_centre_of_the_bonded_atoms_when_clean_eV": -1.46, "largest_move_of_a_slab_atom_Å": 0.17, "wavenumbers_cm-1": "837i 127 166 199 223 282 308 373 378 463 472 490 522 544 591 620 654 684 828 898 906 987 1002 1043 1159 1205 1267 1345 1357 1415 1427 1759 2920 2982 3007 3016", "structure_Å": "C1 0.00 0.00 1.28; C2 0.03 1.33 1.89; C3 -1.11 2.16 1.36; H4 -0.94 3.75 1.82; C5 1.36 1.85 2.25; H6 1.39 2.83 2.74; C7 2.61 1.11 2.26; C8 2.79 0.00 1.36; C9 3.68 1.53 3.23; H10 4.66 1.17 2.90; H11 3.72 2.63 3.34; H12 3.47 1.10 4.23; Ru(s) -1.31 -0.85 0.08; Ru(s) 0.16 1.56 -0.16; Ru(s) 1.44 -0.85 0.16; Ru(s) -2.61 1.52 0.12; Ru(s) -1.20 3.88 0.17; Ru(s) 2.83 1.65 0.09; Ru(s) 4.19 -0.80 0.12"}}, "run_times": ["a search for a fragment's poses with the learned potential PET-MAD (76 atoms): 493 s on 16 vCPUs (AMD EPYC).", "a search for a step's saddles with the learned potential PET-MAD (76 atoms): 539 s on 16 vCPUs (AMD EPYC).", "rev-vdW-DF2 search for a saddle and its ends in our DFT code, with the learned potential PET-MAD choosing the steps (76 atoms): 414 s on 16 vCPUs (AMD EPYC).", "rev-vdW-DF2 relaxation of a slab in our DFT code (64 atoms): 29 s on 16 vCPUs (AMD EPYC).", "rev-vdW-DF2 single point on a slab in our DFT code, with a search for lower electronic states, 3 runs (64 to 76 atoms): 18 to 319 s each on 16 vCPUs (AMD EPYC).", "r²SCAN+rVV10 single point on a slab in our DFT code, with a search for lower electronic states, 2 runs (64 to 76 atoms): 115 to 130 s each on 16 vCPUs (AMD EPYC).", "optB88-vdW single point on a slab in our DFT code, with a search for lower electronic states, 2 runs (64 to 76 atoms): 35 to 63 s each on 16 vCPUs (AMD EPYC).", "RPBE single point on a slab in our DFT code, with a search for lower electronic states, 2 runs (64 to 76 atoms): 31 to 36 s each on 16 vCPUs (AMD EPYC).", "searches for saddles and their ends with a learned potential, and not DFT (76 atoms): 26 s on one shared H100.", "rev-vdW-DF2 force constants of an adsorbate by finite differences in our DFT code, 2 runs (76 atoms): 473 to 544 s each on 16 vCPUs (AMD EPYC)."]}